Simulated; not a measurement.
{"fragment": "(CH3)3CNH2", "formula": "C4H11N", "face": "tetragonal MoSi₂(112)", "about": "Part of a network of reactions for the thermal atomic layer deposition of MoSi2 on itself. The slab was cut from the crystal at rev-vdW-DF2's lattice (a = 3.215, c = 7.867 Å), and is 8.3 Å thick, with its lowest 57% of atoms held and Si outermost. In rev-vdW-DF2 it had the lowest surface energy of 19 endings of 9 low-index faces that aren't polar, each in its smallest cell, at chemical potentials midway between those of the film's equilibria with its two neighbouring solids. In rev-vdW-DF2's tests of this slab with Cl, CO and an adatom, a finer k-mesh than the energies' moved an energy of adsorption by up to 0.02 eV (1.8%), a wider cell (where the site was the same) by 0.03 eV (2.3%), and more held layers by 0.09 eV (7.4%), where the percentages are of those energies' mean size. Its outer atoms shift off their symmetric places, in patterns that lie within 0.02 eV a cell of one another. The film is taken to be this form of the crystal, though it may grow in another, or be amorphous.", "method": "Plane-wave PAW DFT. rev-vdW-DF2 made the structures and vibrations, from starts that learned potentials proposed, and r²SCAN+rVV10, optB88-vdW and RPBE are single points on those structures. optB88-vdW is close kin to rev-vdW-DF2, so their agreement shows little, and RPBE has no dispersion, so it binds large fragments too weakly. A star marks what is adsorbed. Each fragment is alone in its cell on a clean face, where a film that grows is crowded and rough. Energies are electronic, with no zero-point energy unless they say so. The slab is Mo24Si60, with its lowest 48 atoms held, in a cell of 1.24 nm² by 27.5 Å, with a dipole correction. Its k-mesh is 2×2 shifted for structures and 3×3 for energies, which are extrapolated from a Gaussian smearing of 0.2 eV. Each energy had a search for lower electronic states. rev-vdW-DF2's also tested for a magnet, and the other methods have spin only where it found one. Free molecules and solids were relaxed in rev-vdW-DF2 too, in cells and meshes of their own, and each method has one cutoff for them and the slab. Atoms count as bonded within 1.22 times the sum of their covalent radii plus 0.1 Å, and hollows of different stacking aren't told apart. Wavenumbers are with the slab held still, so by the reduced mass the stretch of a bond to one of its atoms is too low, by up to about half where that atom is much the lighter.", "search": "The learned potential PET-MAD relaxed 112 starts, which were made by docking it at random sites. It then tried 96 changes to the lowest. Another learned potential relaxed 144 more starts. DFT relaxed 4 of the proposed structures.", "known_errors": ["Against 9 binding energies of H, O and small molecules on Ru, Rh and Ir, derived from measurements, the mean absolute error was 0.33 eV (29% of the mean size) in rev-vdW-DF2, 0.49 (43%) in r²SCAN+rVV10, 0.33 (29%) in optB88-vdW and 0.29 (25%) in RPBE. In rev-vdW-DF2, all of them were too strong. RPBE's error is mostly that of NH₃ and two alkanes, which it binds too weakly or not at all. In rev-vdW-DF2, 7 differences between them of over 0.2 eV (0.61 on average) were 25% off, and 100% had the right sign. So rev-vdW-DF2 missed our pass mark (0.2 eV and 25%, with differences under 50% off and 85% right in sign). Trends between faces are barely tested. No measured case had a halogen, a precursor or a large ligand, or was on Mo or a compound.", "A random 75 early fragments were searched again, about three times as hard and from another seed. In rev-vdW-DF2 that found a state over 0.1 eV lower (3% of a mean formation energy) in 6 of them, by at most 0.8 eV. The larger ones among them had had about 50 to 65 starts on PET-MAD, where later ones have 112."], "adsorption_energy_eV": {"reaction": "(CH3)3CNH2(g) → (CH3)3CNH2*", "rev-vdW-DF2": -1.37, "r²SCAN+rVV10": -1.51, "optB88-vdW": -1.41, "RPBE": -0.55, "range": "0.96 eV, 79% of their mean size (0.14 eV without RPBE)", "signs": "agree"}, "formation_energy_eV": {"reaction": "4 CH4(g) + NH3(g) → (CH3)3CNH2* + 4 H2(g)", "rev-vdW-DF2": 1.23, "r²SCAN+rVV10": 1.42, "optB88-vdW": 1.19, "RPBE": 2.78, "range": "1.59 eV, 96% of their mean size (0.23 eV without RPBE)", "signs": "agree"}, "desorption": {"about": "Whole, by detailed balance with an ideal gas, assuming that every collision sticks with no barrier, on 15 sites a nm². It may react sooner. The adsorbate's atoms vibrate harmonically on a rigid slab, with imaginary modes and those under 50 cm⁻¹ raised to that, which understates the entropy of what is loosely bound.", "°C": [200, 300, 400], "rev-vdW-DF2_zero_point_change_on_adsorbing_eV": 0.07, "free_energy_of_adsorption_at_10_Pa_eV": {"rev-vdW-DF2": [-0.03, 0.24, 0.49], "r²SCAN+rVV10": [-0.17, 0.09, 0.35], "optB88-vdW": [-0.07, 0.19, 0.45], "RPBE": [0.8, 1.06, 1.32]}, "log10_rate_constant_per_s": {"rev-vdW-DF2": [3.7, 6.0, 7.6], "r²SCAN+rVV10": [2.2, 4.8, 6.5], "optB88-vdW": [3.3, 5.6, 7.3], "RPBE": [12.4, 13.2, 13.8], "range": [10.2, 8.4, 7.3], "range_without_RPBE": [1.5, 1.2, 1.1]}}, "in_rev-vdW-DF2": {"bonded": "N to 1 Si", "bonds_to_the_slab_Å": {"N14–Si(s)": [2.01]}, "own_bonds_Å": {"C1–C5": 1.53, "C5–C6": 1.53, "C5–C10": 1.53, "C5–N14": 1.52}, "bader_charge_e": -0.02, "bader_charges_e": {"C1": 0.02, "C5": 0.3, "C6": 0.01, "C10": 0.01, "N14": -1.16}, "work_function_eV": {"clean": 4.58, "with_it": 3.41}, "largest_move_of_a_slab_atom_Å": 0.07, "wavenumbers_cm-1": "41 47 59 110 130 193 221 270 284 324 357 404 431 528 673 722 855 909 918 936 991 1008 1096 1113 1182 1251 1291 1354 1357 1384 1420 1424 1430 1444 1456 1459 1548 2929 2932 2937 2997 2999 3004 3015 3018 3023 3258 3323", "poses_and_their_eV_above_it_on_the_structures_mesh": [["N to 1 Si", 0.0], ["N to 1 Si", 0.03]], "structure_Å": "C1 0.00 0.00 4.42; H2 -0.94 0.55 4.60; H3 0.68 0.20 5.26; H4 -0.22 -1.08 4.41; C5 0.65 0.44 3.10; C6 1.92 -0.37 2.82; H7 2.38 -0.07 1.87; H8 1.70 -1.45 2.77; H9 2.64 -0.20 3.63; C10 0.93 1.94 3.10; H11 0.01 2.52 3.29; H12 1.35 2.26 2.14; H13 1.66 2.18 3.89; N14 -0.34 0.16 1.99; H15 -0.72 -0.79 2.07; H16 -1.16 0.79 2.09; Si(s) 0.12 0.28 0.03"}, "run_times": ["a search for a fragment's poses with the learned potential PET-MAD (100 atoms): 714 s on 16 vCPUs (AMD EPYC).", "relaxations with a learned potential, and not DFT (100 atoms): 36 s on one shared H100.", "rev-vdW-DF2 relaxation of a slab, 5 runs (84 to 100 atoms): 23 to 358 s each on 16 vCPUs (AMD EPYC).", "rev-vdW-DF2 single point on a slab, with a search for lower electronic states, 3 runs (84 to 100 atoms): 18 to 448 s each on 16 vCPUs (AMD EPYC).", "r²SCAN+rVV10 single point on a slab, with a search for lower electronic states, 2 runs (84 to 100 atoms): 123 to 173 s each on 16 vCPUs (AMD EPYC).", "optB88-vdW single point on a slab, with a search for lower electronic states, 2 runs (84 to 100 atoms): 34 to 42 s each on 16 vCPUs (AMD EPYC).", "RPBE single point on a slab, with a search for lower electronic states, 2 runs (84 to 100 atoms): 23 to 30 s each on 16 vCPUs (AMD EPYC).", "rev-vdW-DF2 force constants of an adsorbate by finite differences in the DFT code, 3 runs (100 atoms): 360 to 597 s each on 16 vCPUs (AMD EPYC)."]}